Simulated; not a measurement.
{"material": "amorphous Ca₀.₇Nb₀.₃O₁.₄₅ on InGaP₂", "family": "amorphous insulators on silicon, germanium and other cubic channels", "design": {"channel": "InGaP2", "host": "Ca", "guest": "Nb", "share": 0.3, "nitrogen": 0}, "what": "one cell of amorphous Ca₀.₇Nb₀.₃O₁.₄₅", "formula": "Ca28Nb12O58", "method": "Quenched from the melt with the learned potential PET-MAD, which also gave the vibrations, and relaxed with its cell in r²SCAN (our DFT code). The gap with vibrations is from one snapshot, so its difference from the gap at rest is noisy. A gap is at Γ. It passes over one filled level for every 20 anions, and up to as many empty ones that are spread over fewer than ten atoms. The number of empty levels that are passed over is 1 in r²SCAN, 0 in HSE06, and in dielectric-dependent PBE0 0 at rest and 1 in the snapshot. So those four gaps may not all end on the same level. With no empty level passed over in each, and the same filled ones, the gaps would be 3.84, 4.88, 6.00 and 5.07 eV. Our DFT code is version 0.2.0, and VASP is version 6.6.1, in our patched build r10. PET-MAD gives forces in two ways, as the gradient of its energy and by a quicker direct prediction, which needn't agree with it. This cell was quenched with the gradient, and the glasses in the method's own check against measurements with the direct forces. The optical permittivity is from r²SCAN in VASP.", "check_against_measurements": {"summary": "This method failed its check, against internal photoemission from one group on 12 channels and photoemission from seven groups on silicon. Between channels, a change in the insulator's conduction edge over the channel's valence edge was 0.68 eV off (root mean square), where 0.5 was allowed and predicting no change gives 0.70. A change of insulator was 0.69 eV off for electrons, against 0.64, and 0.87 for holes, against 0.92. Without silica, both were about twice as far off as predicting no change. Against internal photoemission, the conduction edges of insulators other than silica lay 0.5 eV too low on silicon, on average, and 0.5 eV too high on germanium. Barriers for holes were 0.7 eV too high on average, and Al₂O₃'s and HfO₂'s on silicon 0.9 to 2.3 eV too high. Nine of the alloy channels weren't compared, SiGe among them. The channel's gap, which the barrier for electrons subtracts, is unchecked, as are the density, the permittivity and the bonds.", "properties": {}}, "caveats": ["By our own rule, a cell is partly crystallised if its cations' strongest Bragg peak is over half a perfect crystal's. Glassy ones have 0.15 to 0.4 of it, and some lie between.", "The hybrid's gaps of these glasses can miss those of real films by about 2 eV either way. Silica's is 9.9 eV against a measured 8.9 (Afanas'ev and Stesmans, 2000)."], "quench_ps": 13.8, "partly_crystallised": false, "density_g_cm3": 3.452, "optical_permittivity_zz": 3.431, "gap_ev": {"r2scan": 3.919, "hse06": 4.883, "dielectric_dependent_pbe0": 6.002, "dielectric_dependent_pbe0_with_vibrations": 5.259}, "cations": {"Ca": {"anions_around": 5.714, "median_bond_angstrom": 2.344}, "Nb": {"anions_around": 5.083, "median_bond_angstrom": 1.922}}, "largest_force_left_ev_angstrom": 0.04, "structure_from_learned_potential": {"lattice_angstrom": [[11.671, 0.0, 0.0], [0.0, 11.671, 0.0], [0.0, 0.0, 11.671]], "sites_fractional": [["O", 0.0167, 0.5934, 0.1726], ["Nb", 0.0208, 0.2174, 0.2606], ["O", 0.2862, 0.9318, 0.2037], ["O", 0.3133, 0.2371, 0.962], ["Ca", 0.2601, 0.5976, 0.5543], ["Nb", 0.1376, 0.6376, 0.2655], ["O", 0.4358, 0.4819, 0.8677], ["Ca", 0.2261, 0.8406, 0.0575], ["O", 0.0587, 0.9273, 0.6297], ["O", 0.182, 0.0144, 0.9559], ["Ca", 0.3637, 0.586, 0.0254], ["O", 0.1338, 0.3384, 0.1517], ["Nb", 0.2227, 0.3596, 0.02], ["O", 0.5604, 0.598, 0.065], ["O", 0.2581, 0.6503, 0.7468], ["Ca", 0.5513, 0.4692, 0.4749], ["Ca", 0.2751, 0.3129, 0.5743], ["Ca", 0.9151, 0.7266, 0.0739], ["O", 0.2531, 0.9052, 0.7627], ["Ca", 0.2966, 0.0925, 0.106], ["O", 0.9167, 0.8196, 0.8844], ["O", 0.9443, 0.0958, 0.3383], ["Nb", 0.6641, 0.5098, 0.149], ["Ca", 0.9641, 0.4238, 0.0883], ["O", 0.6795, 0.1808, 0.2939], ["O", 0.6257, 0.4809, 0.6641], ["O", 0.7243, 0.645, 0.8247], ["O", 0.4044, 0.4788, 0.6042], ["O", 0.879, 0.5963, 0.4376], ["Nb", 0.4908, 0.4119, 0.7371], ["Nb", 0.5326, 0.2041, 0.3667], ["O", 0.3116, 0.067, 0.6134], ["Ca", 0.0038, 0.1403, 0.5239], ["O", 0.1952, 0.4998, 0.9537], ["O", 0.9383, 0.3624, 0.2764], ["O", 0.3002, 0.8052, 0.5617], ["O", 0.9232, 0.207, 0.1158], ["O", 0.9321, 0.5695, 0.8905], ["O", 0.0358, 0.8646, 0.1093], ["Nb", 0.7609, 0.6676, 0.3601], ["Ca", 0.7523, 0.4534, 0.8475], ["Ca", 0.0739, 0.9181, 0.8258], ["Ca", 0.7814, 0.338, 0.3816], ["O", 0.0044, 0.667, 0.6894], ["O", 0.525, 0.0664, 0.4495], ["O", 0.6672, 0.9116, 0.9221], ["Nb", 0.5995, 0.0496, 0.8883], ["O", 0.6003, 0.1495, 0.0124], ["Ca", 0.5834, 0.7374, 0.9208], ["Ca", 0.0938, 0.937, 0.2803], ["O", 0.1946, 0.5225, 0.3626], ["O", 0.8102, 0.7823, 0.6623], ["O", 0.1232, 0.2633, 0.3895], ["O", 0.8971, 0.3027, 0.5235], ["O", 0.7738, 0.4407, 0.0506], ["O", 0.9454, 0.0751, 0.8519], ["O", 0.876, 0.3136, 0.7785], ["Ca", 0.3637, 0.9891, 0.3583], ["Ca", 0.1039, 0.525, 0.78], ["O", 0.7624, 0.659, 0.1907], ["O", 0.149, 0.4521, 0.6079], ["O", 0.4545, 0.0311, 0.8335], ["Ca", 0.9555, 0.7676, 0.526], ["O", 0.501, 0.7636, 0.7356], ["O", 0.1849, 0.9949, 0.438], ["Nb", 0.9986, 0.2221, 0.8125], ["O", 0.4126, 0.1574, 0.2615], ["Ca", 0.0119, 0.0482, 0.0445], ["Nb", 0.8824, 0.6948, 0.7926], ["O", 0.6301, 0.665, 0.4527], ["Nb", 0.3475, 0.774, 0.7756], ["O", 0.0941, 0.753, 0.3673], ["O", 0.4085, 0.2689, 0.7094], ["O", 0.0734, 0.3019, 0.9273], ["Ca", 0.7698, 0.0198, 0.4002], ["O", 0.1258, 0.114, 0.1884], ["Ca", 0.7343, 0.237, 0.1168], ["O", 0.3475, 0.41, 0.1088], ["Ca", 0.4931, 0.3204, 0.9927], ["O", 0.8111, 0.8204, 0.3827], ["O", 0.6042, 0.3278, 0.8288], ["O", 0.6823, 0.4975, 0.3153], ["O", 0.6244, 0.2812, 0.4936], ["O", 0.5884, 0.3689, 0.1561], ["Ca", 0.4983, 0.1106, 0.6404], ["Ca", 0.2797, 0.348, 0.2887], ["Ca", 0.6453, 0.6776, 0.6439], ["Ca", 0.2802, 0.1135, 0.8118], ["O", 0.3739, 0.7629, 0.9346], ["Ca", 0.0226, 0.4315, 0.4619], ["O", 0.1071, 0.1937, 0.7005], ["O", 0.6689, 0.0932, 0.7505], ["O", 0.2521, 0.6753, 0.1636], ["Nb", 0.216, 0.9391, 0.5838], ["Ca", 0.7555, 0.2439, 0.6361], ["O", 0.8292, 0.0658, 0.5699], ["Ca", 0.8176, 0.9656, 0.7269], ["O", 0.4244, 0.3267, 0.4112]]}, "structure_after_r2scan": {"lattice_angstrom": [[11.663, 0.075, -0.028], [0.075, 11.478, 0.434], [-0.028, 0.434, 11.389]], "sites_fractional": [["O", 0.9993, 0.5712, 0.197], ["Nb", 0.0414, 0.2069, 0.2683], ["O", 0.3045, 0.8908, 0.2085], ["O", 0.2986, 0.2208, 0.9719], ["Ca", 0.2459, 0.6187, 0.5316], ["Nb", 0.127, 0.6471, 0.249], ["O", 0.4633, 0.6149, 0.7622], ["Ca", 0.2395, 0.8208, 0.0453], ["O", 0.0859, 0.9443, 0.5841], ["O", 0.1646, 0.9914, 0.9581], ["Ca", 0.3833, 0.5686, 0.0008], ["O", 0.1292, 0.3325, 0.1484], ["Nb", 0.2199, 0.3525, 0.0017], ["O", 0.5568, 0.6034, 0.0809], ["O", 0.2416, 0.6752, 0.7196], ["Ca", 0.5483, 0.4514, 0.4683], ["Ca", 0.2743, 0.3233, 0.5723], ["Ca", 0.9118, 0.7096, 0.0739], ["O", 0.2661, 0.9152, 0.7511], ["Ca", 0.3004, 0.0638, 0.1101], ["O", 0.9268, 0.8197, 0.8816], ["O", 0.9581, 0.0886, 0.3553], ["Nb", 0.6616, 0.5079, 0.1636], ["Ca", 0.9647, 0.4259, 0.0697], ["O", 0.6933, 0.161, 0.2891], ["O", 0.6174, 0.4359, 0.6743], ["O", 0.7219, 0.6412, 0.8271], ["O", 0.3965, 0.4889, 0.58], ["O", 0.8753, 0.6057, 0.448], ["Nb", 0.4693, 0.4453, 0.7373], ["Nb", 0.5354, 0.1934, 0.3373], ["O", 0.3019, 0.1094, 0.6142], ["Ca", 0.9994, 0.1478, 0.552], ["O", 0.2632, 0.4723, 0.8915], ["O", 0.9124, 0.3076, 0.2353], ["O", 0.3453, 0.8282, 0.5541], ["O", 0.9409, 0.1949, 0.0328], ["O", 0.9367, 0.5802, 0.9205], ["O", 0.0588, 0.8077, 0.1524], ["Nb", 0.755, 0.6743, 0.3635], ["Ca", 0.7159, 0.4465, 0.8634], ["Ca", 0.0683, 0.9463, 0.7939], ["Ca", 0.781, 0.3205, 0.3756], ["O", 0.9865, 0.6534, 0.6861], ["O", 0.5268, 0.0527, 0.4314], ["O", 0.6721, 0.9209, 0.9366], ["Nb", 0.5879, 0.0573, 0.9065], ["O", 0.6377, 0.1756, 0.9949], ["Ca", 0.5812, 0.7488, 0.9215], ["Ca", 0.1282, 0.9211, 0.3037], ["O", 0.1918, 0.5251, 0.3543], ["O", 0.8052, 0.795, 0.6648], ["O", 0.1235, 0.2646, 0.3934], ["O", 0.896, 0.3138, 0.5242], ["O", 0.7649, 0.4389, 0.0619], ["O", 0.9177, 0.0566, 0.8644], ["O", 0.8454, 0.3051, 0.8072], ["Ca", 0.4136, 0.9037, 0.3642], ["Ca", 0.1103, 0.5212, 0.7747], ["O", 0.7542, 0.6639, 0.1908], ["O", 0.1457, 0.458, 0.6016], ["O", 0.436, 0.0375, 0.9393], ["Ca", 0.9546, 0.7735, 0.5228], ["O", 0.5183, 0.8317, 0.7353], ["O", 0.2589, 0.0061, 0.4118], ["Nb", 0.9691, 0.2149, 0.8638], ["O", 0.4429, 0.157, 0.2105], ["Ca", 0.0043, 0.0004, 0.0526], ["Nb", 0.8799, 0.6941, 0.7965], ["O", 0.6191, 0.674, 0.4518], ["Nb", 0.3631, 0.7717, 0.7559], ["O", 0.1139, 0.7369, 0.3912], ["O", 0.4051, 0.2922, 0.7254], ["O", 0.0711, 0.3496, 0.9116], ["Ca", 0.7709, 0.0186, 0.4197], ["O", 0.1193, 0.0914, 0.1859], ["Ca", 0.7691, 0.2307, 0.1178], ["O", 0.34, 0.4023, 0.1041], ["Ca", 0.4829, 0.2848, 0.0466], ["O", 0.8064, 0.8281, 0.3776], ["O", 0.5226, 0.4219, 0.8995], ["O", 0.6936, 0.4989, 0.3326], ["O", 0.6258, 0.2649, 0.4844], ["O", 0.5853, 0.3631, 0.2014], ["Ca", 0.4937, 0.1537, 0.6039], ["Ca", 0.2739, 0.3673, 0.2837], ["Ca", 0.626, 0.6997, 0.6493], ["Ca", 0.2783, 0.1065, 0.8198], ["O", 0.3772, 0.7581, 0.9228], ["Ca", 0.0156, 0.4531, 0.4654], ["O", 0.0824, 0.1691, 0.7516], ["O", 0.6236, 0.1046, 0.75], ["O", 0.2382, 0.6388, 0.1334], ["Nb", 0.2469, 0.9633, 0.5705], ["Ca", 0.7532, 0.2496, 0.6416], ["O", 0.8267, 0.0724, 0.5919], ["Ca", 0.7848, 0.964, 0.7527], ["O", 0.4195, 0.2961, 0.4081]]}, "run_times": ["r²SCAN and HSE06 on the channel's crystal in our DFT code (8 atoms): 85 s on 16 vCPUs (Intel Xeon).", "melt and quench of the insulator on the channel with PET-MAD, 10 runs (232 atoms): 438 to 1,785 s each on 16 vCPUs (AMD EPYC, Intel Xeon).", "r²SCAN relaxation of the stack in our DFT code, 10 runs (232 atoms): 177 to 424 s each on 16 vCPUs (AMD EPYC, Intel Xeon).", "melt, quench and vibrations of the glass with PET-MAD, on its energy's gradient, 6 runs (98 atoms): 3,261 to 3,719 s each on 4 vCPUs (AMD EPYC).", "r²SCAN relaxation of the glass in our DFT code, 6 runs (98 atoms): 127 to 313 s each on 16 vCPUs (AMD EPYC).", "levels of the glass in our DFT code, once with HSE06 and twice with dielectric-dependent PBE0, 6 runs (98 atoms): 190 to 422 s each on 16 vCPUs (AMD EPYC, Intel Xeon)."]}